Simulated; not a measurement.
{"formula": "VSbTe4", "space_group": "C2/m", "property": "plasma frequency and Fermi velocity", "method": {"name": "r²SCAN+rVV10", "program": "The DFT code and BoltzTraP2 26.3.1", "known_error": "In our tests on 28 metals, its plasma frequencies missed the measured ones by 13% in the median and were mostly too high, most of all in the magnets Fe and FeSn, at 1.7 and 2.6 times the measured."}, "notes": ["BoltzTraP2 interpolated the bands from 900 irreducible k-points. The sums over the Fermi surface are at 300 K, without spin–orbit coupling. The plasma frequency is Drude's, unscreened. All electrons are taken to have one mean free path λ, which isn't calculated. Correlations that make electrons heavier are left out.", "These are the figures of the magnetic order that is given, and can change much with that order.", "The remaining notes are on the crystal's structure and ground state.", "r²SCAN+rVV10 can give a metal moments that are too large, or that the real one lacks, and can choose the wrong order."], "caution": "The crystal's structure or ground state is in some doubt; see the notes after the results.", "values": {"plasma_frequency_eV": 2.55, "rms_fermi_velocity_1e5_m_per_s": 4.51, "resistivity_times_mean_free_path_1e-16_ohm_m2": 37.9, "lowest_plasma_frequency_eV": 1.72, "highest_plasma_frequency_eV": 3.33, "resistivity_times_mean_free_path_along_best_axis_1e-16_ohm_m2": 24.8, "resistivity_times_mean_free_path_along_worst_axis_1e-16_ohm_m2": 65.5, "spin_polarisation_of_current_percent": -37}, "structure": {"cell": {"a": 13.264, "b": 3.783, "c": 7.26, "beta": 99.1}, "sites": [["V", "2a", 0, 0, 0], ["Sb", "2d", 0, 0.5, 0.5], ["Te", "4i", 0.1304, 0, 0.3342], ["Te", "4i", 0.3765, 0, 0.1233]], "relaxed_in": "r²SCAN+rVV10", "starting_structure": "a calculated one from the Alexandria database"}, "ground_state": {"method": "r²SCAN+rVV10", "program": "dft", "energy_above_hull_meV_per_atom": 88, "magnetic_order": "ferromagnetic", "kind_of_order_is_decided_in_this_method": false}, "notes_on_the_results": {"notes": ["The plasma frequency is 3.33 eV along b, 2.33 at 8° from c and 1.72 at 8° from the normal to the bc plane, with a root mean square of 2.55.", "The resistivity times λ is 24.8 × 10⁻¹⁶ Ω m² along b, 42.7 at 14° from c and 65.5 at 14° from the normal to the bc plane, with a harmonic mean of 37.9.", "The mean plasma frequency is 1.43 eV for the majority spin and 2.11 eV for the minority spin, which add in squares. In these sums the two spins have 0.16 and 0.21 states per eV and atom, with root-mean-square velocities of 3.86 and 4.95 × 10⁵ m/s. With one relaxation time, the current's spin polarisation is 37%, in favour of the minority spin.", "The remaining notes are on the crystal's structure and ground state.", "The magnetic order is undecided, since the lowest states are too close to rank with confidence."]}, "run_times": {"this_property": ["r²SCAN+rVV10 single point with band energies, 5 runs (6 atoms, 540 k-points, spin-polarised): from 25 s (bands at 121 k-points) to 33 s (bands at 320 k-points) on 16 vCPUs (AMD EPYC), summing to 2.4 min.", "BoltzTraP2, band interpolation and Boltzmann transport, 3 runs (6 atoms, 11 bands): from 5 s (121 irreducible k-points) to 6 s (900 irreducible k-points) on 4 vCPUs (AMD EPYC), summing to 17 s.", "Together these used 39 vCPU-minutes."]}}